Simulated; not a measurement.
{"formula": "Eu2FeVO6", "space_group": "P2_1/c", "property": "plasma frequency and Fermi velocity", "method": {"name": "r²SCAN+U (U = 2.5 eV on Fe and 1 eV on V)", "program": "The DFT code and BoltzTraP2 26.3.1", "known_error": "In our tests on 28 metals, its plasma frequencies missed the measured ones by 13% in the median and were mostly too high, most of all in the magnets Fe and FeSn, at 1.7 and 2.6 times the measured."}, "notes": ["BoltzTraP2 interpolated the bands from 660 irreducible k-points. The sums over the Fermi surface are at 300 K, without spin–orbit coupling. The plasma frequency is Drude's, unscreened. All electrons are taken to have one mean free path λ, which isn't calculated. Correlations that make electrons heavier are left out.", "These figures depend on the U, and this method can leave a real Mott insulator metallic.", "These are the figures of the magnetic order that is given, and can change much with that order.", "The remaining notes are on the crystal's structure and ground state.", "r²SCAN can make the volume of a compound of divalent Eu 5% too small. It also binds trivalent Eu too weakly, by about 0.6 eV for each Eu atom beyond its usual error, in our test against measurement.", "r²SCAN+U can choose the wrong magnetic order, or give one to a crystal that really has none."], "caution": "Some of these results are doubtful; see the notes after them.", "structure": {"cell": {"a": 5.459, "b": 5.535, "c": 9.41, "beta": 125.67}, "sites": [["Eu", "4e", 0.2579, 0.0387, 0.7497], ["Fe", "2a", 0, 0, 0], ["V", "2d", 0.5, 0, 0.5], ["O", "4e", 0.1882, 0.0162, 0.2596], ["O", "4e", 0.2515, 0.7066, 0.0383], ["O", "4e", 0.3316, 0.2133, 0.0379]], "relaxed_in": "r²SCAN+U (U = 2.5 eV on Fe and 1 eV on V)", "starting_structure": "a guess, made by putting other elements into another crystal's structure, and relaxing or resizing it with learned potentials"}, "values": {"plasma_frequency_eV": 0.44, "rms_fermi_velocity_1e5_m_per_s": 0.27, "resistivity_times_mean_free_path_1e-16_ohm_m2": 79.0, "lowest_plasma_frequency_eV": 0.37, "highest_plasma_frequency_eV": 0.48, "resistivity_times_mean_free_path_along_best_axis_1e-16_ohm_m2": 65.8, "resistivity_times_mean_free_path_along_worst_axis_1e-16_ohm_m2": 103, "spin_polarisation_of_current_percent": 100}, "ground_state": {"method": "r²SCAN+U", "program": "dft", "energy_above_hull_meV_per_atom": 0, "magnetic_order": "ferrimagnetic"}, "notes_on_the_results": {"notes": ["The plasma frequency is 0.48 eV along a, 0.46 normal to the ab plane and 0.37 along b, with a root mean square of 0.44.", "The resistivity times λ is 65.8 × 10⁻¹⁶ Ω m² along a, 76.4 normal to the ab plane and 103 along b, with a harmonic mean of 79.0.", "The mean plasma frequency is 0.44 eV for the majority spin and 0.00 eV for the minority spin, which add in squares. In these sums the two spins have 1.20 and 0.00 states per eV and atom. With one relaxation time, the current's spin polarisation is 100%, in favour of the majority spin.", "r²SCAN+U puts europium's filled 4f states too high, so the real crystal may be a semiconductor, with no Fermi surface.", "The remaining notes are on the crystal's structure and ground state.", "One compound that might be among its lowest competing phases, EuFe₅O₇ (structure by analogy, space group Cmcm, with 26 atoms in its primitive cell), went uncalculated, so the energy above the hull may be too low.", "The lowest calculated mixture of competing phases rests on the fitted energy of Fe, with which that metal's compounds are usually off by 0.1 eV for each of its atoms, and seldom by over 0.3. Alloys and other metal-rich compounds of Fe are left out in r²SCAN+U, and one of them might lower the mixture.", "Its Eu has a moment of about 6 μB, which marks it as trivalent, or nearly so. The real trivalent ion has no moment in its ground state, since its orbital moment, which is left out here, cancels its spin. r²SCAN+U also puts its one empty majority-spin 4f level at or just above the Fermi level, which closes any real gap or makes it far too narrow.", "r²SCAN puts europium's filled 4f states too high, which often closes a gap, and then makes its magnetic order unreliable. In that functional the crystal's electrons nearly fill whole bands, so the real one may well be a semiconductor."]}, "run_times": {"this_property": ["r²SCAN+U single point with band energies, 6 runs (20 atoms, 392 k-points, spin-polarised): from 54 s (bands at 96 k-points) to 4.7 min (bands at 320 k-points) on 16 vCPUs (Intel Xeon), summing to 15 min.", "BoltzTraP2, band interpolation and Boltzmann transport, 3 runs (20 atoms, 12 bands): from 3 s (260 irreducible k-points) to 5 s (660 irreducible k-points) on 4 vCPUs (AMD EPYC), summing to 12 s.", "Together these used 4.1 vCPU-hours."]}}